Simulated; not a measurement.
{"step": "Ti(CH3)Cl3* + Si* → Ti(CH3)Cl2* + SiCl*", "face": "C54-TiSi₂(111)", "about": "Part of a network of reactions for the thermal atomic layer deposition of TiSi2 on itself. The slab was cut from the crystal at rev-vdW-DF2's lattice (a = 4.805, b = 8.267, c = 8.541 Å), and is 6.9 Å thick, with its lowest 42% of atoms held and Si outermost. In rev-vdW-DF2 it had the lowest surface energy of 26 endings of 9 low-index faces that aren't polar, each in its smallest cell, at chemical potentials midway between those of the film's equilibria with its two neighbouring solids. In rev-vdW-DF2's tests of this slab with Cl, CO and an adatom, a finer k-mesh than the energies' moved an energy of adsorption by up to 0.01 eV (1.1%), a wider cell (where the site was the same) by 0.006 eV (0.5%), and more held layers by 0.04 eV (3.5%), where the percentages are of those energies' mean size. The film is taken to be this form of the crystal, though it may grow in another, or be amorphous.", "method": "Plane-wave PAW DFT in our DFT code. rev-vdW-DF2 made the structures and vibrations, from starts that learned potentials proposed, and r²SCAN+rVV10, optB88-vdW and RPBE are single points on those structures. optB88-vdW is close kin to rev-vdW-DF2, so their agreement shows little, and RPBE has no dispersion, so it binds large fragments too weakly. A star marks what is adsorbed. Each fragment is alone in its cell on a clean face, where a film that grows is crowded and rough. Energies are electronic, with no zero-point energy unless they say so. The slab is Ti24Si48, with its lowest 30 atoms held, in a cell of 1.36 nm² by 25 Å, with a dipole correction. Its k-mesh is 2×2 shifted for structures and 3×3 for energies, which are extrapolated from a Gaussian smearing of 0.2 eV. Each energy had a search for lower electronic states. rev-vdW-DF2's also tested for a magnet, and the other methods have spin only where it found one. Wavenumbers are with the slab held still, so by the reduced mass the stretch of a bond to one of its atoms is too low, by up to about half where that atom is much the lighter. Reactants and products are each at their lowest found, and apart, from runs that aren't among those timed here. For a metal complex that any cycle doses, a whole silane, H2, O2, O3 and N2O, that is only among the forms in which it lands from the gas. Atoms count as bonded within 1.22 times the sum of their covalent radii plus 0.1 Å, and hollows of different stacking aren't told apart.", "search": "The learned potential PET-MAD began 18 scans and 40 guesses with the bonds half made, and refined the lowest, which it also tried at 24 other places. Another learned potential climbed from 32 copies of the lowest tops. DFT tried 2 of the lowest paths, and a lower one may exist. Moves between sites and conformers are taken to be faster than the step. One calculator jumped between all these structures, which is the likely cause of any warning on its trajectory's energy.", "known_errors": ["Against 15 barriers of small molecules on Ru, Rh, Ir and NiAl, derived from measurements (three are those of functionals that match molecular beams, one of them RPBE), the mean absolute error was 0.41 eV (46% of the mean size) in rev-vdW-DF2, 0.50 (55%) in r²SCAN+rVV10, 0.35 (39%) in optB88-vdW and 0.16 (18%) in RPBE. On average rev-vdW-DF2 put the 7 from the gas 0.56 eV (77%) too low, the 5 splittings on the surface 0.29 eV (31%) too low and the 3 recombinations 0.28 eV (22%) too high. In rev-vdW-DF2, 29 differences between them of over 0.2 eV (0.87 on average) were 58% off, and 86% had the right sign. So rev-vdW-DF2 missed our pass mark (0.2 eV and 25%, with differences under 50% off and 85% right in sign). RPBE met it. Trends between faces are barely tested. No measured case had a halogen, a precursor or a large ligand, or was on Mo or a silicide.", "In all 26 whole reactions that were checked against tabulated enthalpies (of metal halides, carbonyls and RuO₄), all four methods put the way from the gaseous precursor to the film too far uphill, by a mean 1.6 to 1.9 eV a molecule (47% to 57% of the mean size). Their spread doesn't show this error, and how it's shared among the steps is unknown.", "A random 162 steps were searched again on PET-MAD alone, about three times as hard and from another seed. In rev-vdW-DF2 its top was over 0.1 eV lower (about 14% of a typical barrier) in 24, and that much higher in 11. Only 10 of the lower ones were converged saddles that lead to the products, and those were at most 0.5 eV lower.", "As a test of the program alone, VASP made r²SCAN+rVV10 single points on the same structures for 1099 steps of smaller fragments without spin. Its barriers differed from our DFT code's by a mean 0.004 eV (0.6% of their mean size), and by at most 0.03."], "outcome": "The top is a saddle that was converged on DFT's forces, with a negative curvature along its mode. DFT relaxations from its two sides gave the structures before and after it. Those could stop at 0.05 eV/Å, so either may be a shelf and no true minimum.", "top_above_the_reactants_eV": {"rev-vdW-DF2": 0.54, "r²SCAN+rVV10": 0.54, "optB88-vdW": 0.58, "RPBE": 0.69, "range": "0.15 eV, 26% of their mean size (0.04 eV without RPBE)"}, "reaction_energy_eV": {"rev-vdW-DF2": 0.19, "r²SCAN+rVV10": 0.29, "optB88-vdW": 0.37, "RPBE": 0.48, "range": "0.29 eV, 87% of their mean size (0.18 eV without RPBE)", "signs": "agree"}, "rates": {"about": "By transition-state theory, at kT/h over the highest in free energy of the top and the two sides, with no tunnelling, diffusion or count of equivalent paths. Where two fragments meet, a constant is per site, and is to be multiplied by both coverages. The adsorbate's atoms vibrate harmonically on a rigid slab, with imaginary modes and those under 50 cm⁻¹ raised to that, which understates the entropy of what is loosely bound.", "°C": [200, 300, 400], "forward": {"rev-vdW-DF2_zero_point_change_to_the_top_eV": -0.02, "rev-vdW-DF2_prefactor_over_the_top_at_300_°C_per_s": "2.1e+12", "log10_rate_constant_per_s": {"rev-vdW-DF2": [6.8, 7.8, 8.5], "r²SCAN+rVV10": [6.8, 7.8, 8.4], "optB88-vdW": [6.3, 7.4, 8.1], "RPBE": [5.2, 6.4, 7.3], "range": [1.6, 1.4, 1.2], "range_without_RPBE": [0.5, 0.4, 0.4]}}, "backward": {"rev-vdW-DF2_zero_point_change_to_the_top_eV": -0.01, "rev-vdW-DF2_prefactor_over_the_top_at_300_°C_per_s": "1.5e+12", "log10_rate_constant_per_s": {"rev-vdW-DF2": [8.6, 9.2, 9.7], "r²SCAN+rVV10": [9.6, 10.1, 10.4], "optB88-vdW": [10.0, 10.4, 10.7], "RPBE": [10.0, 10.4, 10.6], "range": [1.4, 1.2, 1.0], "range_without_RPBE": [1.4, 1.2, 1.0]}}}, "in_rev-vdW-DF2": {"apart": {"Ti(CH3)Cl3*": "Ti to 3 Si and 1 Ti; C to 1 Si; Cl to 1 Si", "Si*": "Si to 3 Si and 2 Ti", "Ti(CH3)Cl2*": "Ti to 4 Si and 2 Ti; C to 1 Si; Cl to 1 Ti", "SiCl*": "Si to 3 Si and 2 Ti"}, "along_the_path": {"before": {"eV_against_the_top_on_the_structures_mesh": -0.45, "parting_Ti1–Cl8_Å": 2.25, "forming_Cl8–Si9_Å": 3.46, "bonded": "Ti to 2 Si and 1 Ti; C to 1 Si; Cl to 1 Si; Cl to 1 Ti; Si to 2 Si and 2 Ti"}, "top": {"eV_against_the_top_on_the_structures_mesh": 0.0, "parting_Ti1–Cl8_Å": 3.2, "forming_Cl8–Si9_Å": 2.16, "bonded": "Ti to 2 Si and 1 Ti; C to 1 Si; Cl to 1 Ti; Si to 2 Si and 2 Ti"}, "after": {"eV_against_the_top_on_the_structures_mesh": -0.23, "parting_Ti1–Cl8_Å": 4.07, "forming_Cl8–Si9_Å": 2.12, "bonded": "Ti to 2 Si and 1 Ti; C to 1 Si; Cl to 1 Ti; Si to 2 Si and 1 Ti"}}, "at_the_top": {"bonds_to_the_slab_Å": {"Ti1–Si(s)": [2.54, 2.81], "Ti1–Ti(s)": [3.12], "C2–Si(s)": [2.05], "Cl7–Ti(s)": [2.57], "Si9–Si(s)": [2.37, 2.42], "Si9–Ti(s)": [2.62, 2.87]}, "own_bonds_Å": {"Ti1–C2": 2.32, "C2–H3": 1.1, "C2–H4": 1.1, "C2–H5": 1.12, "Ti1–Cl6": 2.23, "Ti1–Cl7": 2.34, "Ti1–Si9": 2.63, "Cl8–Si9": 2.16}, "bader_charge_e": -0.85, "bader_charges_e": {"Ti1": 1.51, "C2": -0.73, "H3": 0.08, "H4": 0.04, "H5": 0.01, "Cl6": -0.55, "Cl7": -0.61, "Cl8": -0.69, "Si9": 0.1}, "work_function_eV": {"clean": 4.68, "with_it": 4.91}, "d_band_centre_of_the_bonded_atoms_when_clean_eV": 1.1, "largest_move_of_a_slab_atom_Å": 0.67, "wavenumbers_cm-1": "56i 43 49 79 99 119 123 145 166 192 198 209 264 271 283 319 392 413 437 593 674 1196 1353 1413 2787 2946 3004", "structure_Å": "Ti1 0.00 0.00 1.79; C2 0.06 2.31 2.03; H3 -0.15 3.38 2.05; H4 0.96 2.16 2.65; H5 -0.84 1.89 2.55; Cl6 0.02 -1.36 3.56; Cl7 2.32 -0.20 1.58; Cl8 -2.96 0.15 2.98; Si9 -2.47 0.03 0.89; Ti(s) 1.62 -0.06 -0.89; Si(s) 0.26 2.15 0.00; Si(s) -0.17 -1.84 0.05; Ti(s) -1.29 0.67 -1.65; Ti(s) -4.33 -0.07 -0.96; Si(s) -2.52 -1.75 -0.69; Si(s) -3.14 2.21 0.09"}}, "notes_on_the_results": {"doubts": ["Si* moves an atom of the slab by 0.77 Å, so it doesn't simply lie on the face as that was cut."]}, "run_times": ["a search for a fragment's poses with the learned potential PET-MAD (80 atoms): 758 s on 16 vCPUs (AMD EPYC).", "a search for a step's saddles with the learned potential PET-MAD (81 atoms): 2,288 s on 16 vCPUs (AMD EPYC).", "rev-vdW-DF2 search for a saddle and its ends in our DFT code, with the learned potential PET-MAD choosing the steps, 2 runs (81 atoms): 247 to 3,621 s each on 16 vCPUs (AMD EPYC).", "rev-vdW-DF2 relaxation of a slab in our DFT code (72 atoms): 25 s on 16 vCPUs (AMD EPYC).", "rev-vdW-DF2 single point on a slab in our DFT code, with a search for lower electronic states, 3 runs (72 to 81 atoms): 14 to 291 s each on 16 vCPUs (AMD EPYC).", "r²SCAN+rVV10 single point on a slab in our DFT code, with a search for lower electronic states, 2 runs (72 to 81 atoms): 85 to 207 s each on 16 vCPUs (AMD EPYC).", "optB88-vdW single point on a slab in our DFT code, with a search for lower electronic states, 2 runs (72 to 81 atoms): 27 to 72 s each on 16 vCPUs (AMD EPYC).", "RPBE single point on a slab in our DFT code, with a search for lower electronic states, 2 runs (72 to 81 atoms): 19 to 51 s each on 16 vCPUs (AMD EPYC).", "searches for saddles and their ends with a learned potential, and not DFT (81 atoms): 11 s on one shared H100.", "rev-vdW-DF2 force constants of an adsorbate by finite differences in our DFT code, 2 runs (81 atoms): 279 to 428 s each on 16 vCPUs (AMD EPYC)."]}